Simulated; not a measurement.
{"formula": "Pd2P", "space_group": "Pnma", "property": "orbital make-up of the electronic states", "method": {"name": "r²SCAN, with Löwdin's projections of the states", "program": "our DFT code", "known_error": "In our tests on 61 crystals, our DFT code and VASP agreed within 0.05 eV on a centre and 1 point on a share nine times in ten, but another choice of orbitals often changes a share by 10 to 60% of itself, and typically moves a centre by 0.1 eV, or by 0.3 for an early metal's d and 0.7 for a metal's p."}, "notes": ["Our DFT code projects the states on free atoms' orbitals, made orthogonal by Löwdin's method, and our own script averages over energy, so counts and shares are approximate.", "A shell's centre is the mean energy of the middle 80% of its filled states, over all its element's atoms, and its marks are the means around their 10% and 90% points. Its count includes its share of the bonds, so a formally empty shell has one too.", "Energies are from the Fermi level, and states are counted down to −12 eV, or −17 for P 3p. A shell may have gaps between its marks, so its centre is a mean and needn't be a level. Weight in a distant band can pull a mark far out, and the centre too.", "Densities of states are of both spins, and are converged to about 5%, except beside narrow peaks and in dips. Those at the Fermi level are averaged over about 0.1 eV, so beside a steep edge they take in its tail.", "The rest of the states lies in shells that aren't named, such as most elements' outer s, or in no orbital, as between the atoms. Most metals' empty p shells aren't projected on, so their neighbours' counts and shares take in part of that weight."], "structure": {"cell": {"a": 6.29, "b": 3.519, "c": 7.913}, "sites": [["Pd", "4c", 0.0112, 0.25, 0.1402], ["Pd", "4c", 0.13, 0.25, 0.5996], ["P", "4c", 0.25, 0.25, 0.8883]], "relaxed_in": "r²SCAN", "starting_structure": "a calculated one from the Alexandria database"}, "values": {"filled_shells": {"Pd 4d": {"electrons_per_atom": 9.1, "centre_eV": -3.78, "lower_mark_eV": -6.2, "upper_mark_eV": -1.9}, "P 3p": {"electrons_per_atom": 3.5, "centre_eV": -5.23, "lower_mark_eV": -7.3, "upper_mark_eV": -1.0}}, "states_at_the_fermi_level_per_eV_per_atom": 0.47, "mean_states_per_eV_per_atom_in_ranges_from_the_fermi_level": {"−1.5 to 0 eV": 0.36, "−0.3 to 0 eV": 0.48, "0 to 0.3 eV": 0.49, "0 to 1.5 eV": 0.45}, "shares_at_the_fermi_level_percent": {"Pd 4d": 48, "P 3p": 35, "the rest": 17}, "states_at_the_fermi_level_per_eV_per_atom_of_its_element": {"Pd 4d": 0.34, "P 3p": 0.48}}, "ground_state": {"method": "r²SCAN", "program": "our DFT code", "energy_above_hull_meV_per_atom": 66, "magnetic_order": "none"}, "notes_on_the_results": {"notes": ["Within 1.5 eV of the Fermi level the density of states, per eV and atom and averaged over about 0.1 eV, is highest (0.60) at +1.00 eV. Within 1.5 eV of the Fermi level it is lowest (0.25) at −1.05 eV."]}, "run_times": {"this_property": ["Our DFT code, r²SCAN single point with density of states (12 atoms, 300 k-points, 1,881-point k-mesh for the density of states): 48 s on 16 vCPUs (Intel Xeon)."]}}